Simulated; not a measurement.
{"formula": "FePd2Au", "space_group": "P4/mmm", "property": "relaxed structure and formation energy", "method": {"name": "r²SCAN", "program": "dft", "known_error": "On magnetic metals in our tests, it missed measured formation enthalpies by 0.08 eV per atom and volumes by 2% on average. Its competing phases and elements may have used any of our builds. Put on one zero, their energies agreed within 0.13 meV per atom in nine of ten, but about one magnetic run in fifty ended in another state."}, "notes": ["A learned potential took the relaxation's first steps, and DFT finished it. No distortion of lower symmetry was looked for, except any that an order of spins or orbitals brings, so the crystal may be unstable against one.", "The values with spin–orbit coupling rest on a further run, with no atom moved and the spins started along c. All the others leave it out.", "The hull is built from a list of measured and predicted phases of these elements, in the same method. Most of those were relaxed by a learned potential and then loosely by DFT, which in a few left the potential's cell as it was.", "In our tests the cohesive energies of 22 transition metals missed by 0.4 eV per atom on average, and a compound carries its elements' errors in proportion.", "The states at the Fermi level are averaged over about 0.1 eV.", "The formation energy is relative to ferromagnetic bcc Fe, fcc Pd (ferromagnetic in r²SCAN, unlike the real metal; the moments lower that metal by about 10 meV per Pd atom) and fcc Au.", "r²SCAN puts the magnetic metals Cr, Fe and Co too low in energy beside many of their compounds, so one that has been made can seem unstable, most of all where that element is among its competing phases. In our tests, the formation energies of CoSb, Co₂P, Zr₂Co, HfCo₂, FeGe, FeSi and Cr₃Si lay about 0.1 to 0.2 eV per atom above measured ones, but those of Pt's alloys with Cr or Fe (CrPt₃, FePt, FePt₃ and Fe₃Pt) lay about as far below.", "r²SCAN can give a metal moments that are too large, or that the real one lacks, and can choose the wrong order."], "values": {"formation_energy_eV_per_atom": -0.16, "energy_above_hull_meV_per_atom": 0, "cohesive_energy_eV_per_atom": 4.23, "band_gap_eV": 0.0, "states_at_fermi_level_per_eV_per_atom": 0.38, "unenhanced_sommerfeld_coefficient_mJ_per_K2_per_mol_of_atoms": 0.91, "density_g_per_cm3": 12.8, "volume_Å3_per_atom": 15.11, "magnetic_order": "ferromagnetic", "kind_of_order_is_decided_in_this_method": true, "net_moment_μB_per_formula_unit": 3.88, "formation_energy_with_spin_orbit_eV_per_atom": -0.159, "band_gap_with_spin_orbit_eV": 0.0, "states_at_fermi_level_with_spin_orbit_per_eV_per_atom": 0.42, "dimensions_of_bonding": 3, "is_polar": false, "nearest_neighbours_Å": {"Fe–Pd": 2.6, "Pd–Au": 2.86}, "neighbours": {"Fe": "8 Pd at 2.60 Å and 4 Fe at 2.90 Å [distorted cuboctahedron]", "Pd": "4 Fe at 2.60 Å, 4 Au at 2.86 Å and 4 Pd at 2.90 Å", "Au": "8 Pd at 2.86 Å and 4 Au at 2.90 Å [cuboctahedron]"}, "shortest_distances_of_other_pairs_Å": {"Fe–Au": 3.58}, "lowest_mixture_of_other_formulas": [{"formula": "FePd3Au2", "space_group": "Cmmm", "share_of_atoms": 0.75, "formation_energy_eV_per_atom": -0.146, "structure_is_by_analogy": true}, {"formula": "FePd2", "space_group": "I4/mmm", "share_of_atoms": 0.15, "formation_energy_eV_per_atom": -0.161, "structure_is_from": "Alexandria"}, {"formula": "Fe3Pd", "space_group": "P4/nmm", "share_of_atoms": 0.1, "formation_energy_eV_per_atom": -0.07, "structure_is_from": "our own calculations"}], "energy_above_that_mixture_meV_per_atom": -20}, "structure": {"cell": {"a": 2.905, "c": 7.162}, "sites": [["Fe", "1a", 0, 0, 0], ["Pd", "2h", 0.5, 0.5, 0.2219], ["Au", "1b", 0, 0, 0.5]], "relaxed_in": "r²SCAN", "before_relaxation": {"source": "a calculated one, made by putting other elements into a structure from the Materials Project or the Crystallography Open Database and relaxing it with the learned potential PET-OMat", "space_group": "P4/mmm", "cell": {"a": 2.854, "c": 7.509}, "sites": [["Fe", "1a", 0, 0, 0], ["Pd", "2h", 0.5, 0.5, 0.2241], ["Au", "1b", 0, 0, 0.5]]}}, "notes_on_the_results": {"notes": ["Another structure of this formula, one built by analogy with a form of MnPd₂Au, in space group Fm-3m, lies 79 meV per atom above the crystal."]}, "run_times": {"relaxation_and_ground_state": ["r²SCAN single point, 15 runs: from 9 s (4 atoms, 576 k-points, light settings) to 4.2 min (16 atoms, 1,024 k-points, spin-polarised) on 4 vCPUs, summing to 11 min.", "r²SCAN relaxation, 5 runs (spin-polarised): from 10 s (4 atoms, 600 k-points, 2 steps) to 77 s (4 atoms, 3,468 k-points, 6 steps) on 4 vCPUs, summing to 3.0 min.", "r²SCAN relaxation (8 atoms, 2,048 k-points, spin-polarised, 5 steps): 30 s on 16 vCPUs (AMD EPYC).", "r²SCAN single point with band energies (4 atoms, 4,096 k-points, bands at 329 k-points, spin-polarised): 16 s on 16 vCPUs (Intel Xeon 6975P-C).", "r²SCAN single point with density of states (4 atoms, 2,250 k-points, spin-polarised): 37 s on 4 vCPUs (Intel Xeon Platinum 8488C).", "r²SCAN+SOC single point with density of states (4 atoms, 2,250 k-points): 79 s on 4 vCPUs (Intel Xeon Platinum 8175M).", "Together these used 75 vCPU-minutes."]}}